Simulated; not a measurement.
{"formula": "NbAs", "space_group": "I4_1md", "property": "surface energy and work function", "of": {"face": "(1 0 1)", "terminations": ["half a plane of As, with Nb at 1.10 Å beneath it as cut", "half a plane of As, with As at 0.83 Å and Nb at 1.39 Å beneath it as cut"]}, "method": {"name": "r²SCAN on a slab", "program": "our DFT code", "known_error": "In our r²SCAN tests, work functions were 0.2 eV too low on average and up to 0.7 (37 faces of 16 crystals), and five elements' mean surface energies within 21% of measurement; compounds' are untested."}, "notes": ["The surface stress is rough: in our test on one face of a metal, it went from 0.8 to 1.9 N/m with the mesh and the thickness.", "The cut leaves half of one plane on each side, and a face that ends in a whole plane can have very different values.", "The cut breaks 23.6 Nb–As (2.62 to 2.63 Å) and 14.2 Nb–Nb (3.41 to 3.46 Å) bonds per nm², for the two new faces together.", "The slab's two sides differ, so its energy and stress are their means, and any pair of numbers is in the order of the terminations.", "The slab is bare and stoichiometric. A learned potential (PET-OMat) chose its cut and starting positions, from which r²SCAN relaxed it, with its middle held. A reconstruction may have been missed, and no other thickness was tried."], "caution": "The crystal's structure or ground state is in some doubt; see the notes after the results.", "structure": {"cell": {"a": 3.458, "c": 11.763}, "sites": [["Nb", "4a", 0, 0, 0], ["As", "4a", 0, 0, 0.4178]], "relaxed_in": "r²SCAN", "starting_structure": "a measured one from the Crystallography Open Database", "slab": {"atoms": 40, "thickness_A": 16.6, "surface_cell": {"a": 6.37, "b": 6.92, "gamma": 74.2}}}, "values": {"mean_surface_energy_J_per_m2": 2.21, "work_function_eV": [4.3, 5.13], "mean_tensile_surface_stress_averaged_over_directions_N_per_m": 1.5, "outer_atoms_move_out_from_slab_middle_A": [{"As": 0.09}, {"As": -0.02}]}, "ground_state": {"method": "r²SCAN", "program": "our DFT code", "energy_above_hull_meV_per_atom": 0, "magnetic_order": "none"}, "notes_on_the_results": {"notes": ["Another cut of this face gives 2.25 J/m², as the mean of its two sides.", "The remaining notes are on the crystal's structure and ground state.", "Only estimates put some other structures of this formula higher, so one may still be lower. They rest partly on a stored DFT result in ABINIT's r²SCAN, shifted by a fit to the scale of our DFT code's r²SCAN, and partly on a structure that a learned potential relaxed, and DFT didn't.", "The ground state's bands, in r²SCAN, touch or overlap only slightly, and that functional can close a real gap."]}, "run_times": {"this_property": ["The learned potential PET-OMat, first guess at the structure, which DFT may not use (4 atoms): 10 s on 4 vCPUs (AMD EPYC).", "The learned potential PET-OMat, screening and relaxations of candidate slabs, 3 runs (at most 112 atoms): from 26 s (1 face) to 2.4 min (12 faces) on 16 vCPUs, summing to 3.3 min.", "Our DFT code, r²SCAN relaxation in a fixed cell, 4 runs (cell with vacuum): from 92 s (12 atoms, 121 k-points, 6 steps) to 12 min (40 atoms, 36 k-points, 8 steps) on 16 vCPUs (AMD EPYC), summing to 30 min.", "Our DFT code, r²SCAN single point, 5 runs: from 76 s (8 atoms, 1,440 k-points) to 5.6 min (40 atoms, 72 k-points, cell with vacuum) on 16 vCPUs, summing to 12 min.", "Our DFT code, r²SCAN single point, 3 runs (4 atoms): from 57 s (3,072 k-points) to 1.7 min (2,880 k-points) on 4 vCPUs (AMD EPYC), summing to 4.3 min.", "Together these used 12 vCPU-hours.", "These runs were for 4 cuts of its faces together."]}}